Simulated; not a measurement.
{"formula": "La2Pd4As3Te", "space_group": "P-4m2", "property": "Bader charges", "method": {"name": "r²SCAN, with Bader's analysis of the density", "program": "our DFT code", "known_error": "In our tests on over 100 crystals, our DFT code's and VASP's mean charges of an element differed by 0.01 e in the median, and by about 0.3 e at most, in perchlorates, where our DFT code's match a calculation with all the electrons."}, "notes": ["Sites are numbered by element in the order of the structure's list, and are given only where an element's atoms differ by 0.05 e or more.", "A Bader charge is not an oxidation state: in a salt it's usually smaller, and in an alloy it also counts how the atoms share the space.", "Our own script averages the atoms' charges, and gives any maximum of the density on a bond between two like atoms of a non-metal or metalloid to those atoms.", "Electrons between the atoms, as in an electride, count as an atom's unless the density has a maximum there.", "The values leave out spin–orbit coupling."], "structure": {"cell": {"a": 4.522, "c": 10.156}, "sites": [["La", "2g", 0, 0.5, 0.2342], ["Pd", "1a", 0, 0, 0], ["Pd", "1b", 0.5, 0.5, 0], ["Pd", "2g", 0, 0.5, 0.633], ["As", "1c", 0.5, 0.5, 0.5], ["As", "2g", 0, 0.5, 0.8751], ["Te", "1d", 0, 0, 0.5]], "relaxed_in": "r²SCAN", "starting_structure": "a calculated one from the Alexandria database"}, "values": {"mean_charges_e": {"La": 1.65, "Pd": -0.46, "As": -0.44, "Te": -0.12}, "charges_of_unlike_sites_e": {"Pd1": -0.42, "Pd2": -0.42, "Pd3": -0.51, "As1": -0.34, "As2": -0.49}, "mean_basin_volumes_Å3": {"La": 22.4, "Pd": 19.4, "As": 20.5, "Te": 23.9}}, "ground_state": {"method": "r²SCAN", "program": "our DFT code", "energy_above_hull_meV_per_atom": 124, "magnetic_order": "none"}, "run_times": {"this_property": ["Our DFT code, r²SCAN single point with Bader charges (10 atoms, 432 k-points): 42 s on 4 vCPUs (AMD EPYC)."]}}